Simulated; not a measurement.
{"formula": "Li2Pt", "space_group": "P6/mmm", "property": "surface energy and work function", "of": {"face": "(1 1 -2 0)", "termination": "half a plane of Li2Pt, with Li2Pt at 2.08 Å beneath it as cut"}, "method": {"name": "r²SCAN on a slab", "program": "dft", "known_error": "In our r²SCAN tests, work functions were 0.2 eV too low on average and up to 0.7 (37 faces of 16 crystals), and five elements' mean surface energies within 21% of measurement; compounds' are untested."}, "notes": ["The surface stress is rough: in our test on one face of a metal, it went from 0.8 to 1.9 N/m with the mesh and the thickness.", "The cut leaves half of one plane on each side, and a face that ends in a whole plane can have very different values.", "The cut breaks 41.7 Li–Pt (2.75 Å) and 15.6 Li–Li (2.40 Å) bonds per nm², for the two new faces together.", "The slab is bare and stoichiometric. A learned potential (PET-OMat) chose its cut and starting positions, from which r²SCAN relaxed it. A reconstruction may have been missed, and no other thickness was tried.", "The values leave out spin–orbit coupling."], "values": {"surface_energy_J_per_m2": 0.89, "work_function_eV": 3.08, "tensile_surface_stress_averaged_over_directions_N_per_m": 0.5, "outer_atoms_move_out_from_slab_middle_A": {"Li": -0.11, "Pt": -0.3}}, "structure": {"cell": {"a": 4.165, "c": 2.66}, "sites": [["Li", "2c", "1/3", "2/3", 0], ["Pt", "1b", 0, 0, 0.5]], "relaxed_in": "r²SCAN", "starting_structure": "a measured one from the Crystallography Open Database", "slab": {"atoms": 48, "thickness_A": 16.7, "surface_cell": {"a": 2.66, "b": 14.43, "gamma": 90.0}}}, "ground_state": {"method": "r²SCAN", "program": "dft", "energy_above_hull_meV_per_atom": 0, "magnetic_order": "none"}, "notes_on_the_results": {"notes": ["Another cut of this face gives 0.95 J/m²."]}, "run_times": {"this_property": ["The learned potential PET-OMat, first guess at the structure, which DFT may not use (3 atoms): 10 s on 4 vCPUs (Intel Xeon).", "The learned potential PET-OMat, screening and relaxations of candidate slabs, 3 runs (at most 112 atoms): from 29 s (1 face) to 3.1 min (11 faces) on 16 vCPUs, summing to 4.2 min.", "r²SCAN relaxation in a fixed cell (12 atoms, 126 k-points, cell with vacuum, 4 steps): 37 s on 4 vCPUs (Intel Xeon Platinum 8488C).", "r²SCAN single point, 3 runs: from 20 s (6 atoms, 2,688 k-points) to 30 s (12 atoms, 273 k-points, cell with vacuum) on 4 vCPUs, summing to 71 s.", "r²SCAN relaxation in a fixed cell, 3 runs (cell with vacuum): from 14 s (24 atoms, 70 k-points, 4 steps) to 23 s (48 atoms, 42 k-points, 3 steps) on 16 vCPUs (AMD EPYC), summing to 59 s.", "r²SCAN single point, 3 runs (cell with vacuum): from 15 s (21 atoms, 169 k-points) to 33 s (48 atoms, 84 k-points) on 16 vCPUs (AMD EPYC), summing to 69 s.", "r²SCAN single point, 2 runs (3 atoms): 15 s (5,376 k-points) and 23 s (5,239 k-points) on 4 vCPUs (AMD EPYC).", "Together these used 1.9 vCPU-hours.", "These runs were for 4 cuts of its faces together."]}}